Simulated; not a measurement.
{"formula": "Mg2Co3Sb", "space_group": "R-3m", "property": "magnetic moments under pressure", "method": {"name": "r²SCAN, from cells of slightly less and more volume with the shape and atoms relaxed, at 0 K", "program": "dft", "known_error": "In our tests of r²SCAN on three strongly magnetic metals, the net moment's fall with pressure was within 12% of the measured one in two of them, but three times too small in YFe₂, and in 29 crystals whose d ln m/d ln V was 1 or more, another meta-GGA found no magnetic order in half, and typically differed by a factor of two in the rest."}, "notes": ["The values leave out spin–orbit coupling.", "The remaining notes are on the crystal's structure and ground state.", "r²SCAN puts the magnetic metals Cr, Fe and Co too low in energy beside many of their compounds, so one that has been made can seem unstable, most of all where that element is among its competing phases.", "r²SCAN can give a metal moments that are too large, or that the real one lacks, and can choose the wrong order."], "values": {"log_moment_slope_with_log_volume": 0.78, "hydrostatic_bulk_modulus_GPa": 103}, "structure": {"cell": {"a": 5.032, "c": 12.588}, "sites": [["Mg", "6c", 0, 0, 0.3846], ["Co", "9d", 0.5, 0, 0.5], ["Sb", "3a", 0, 0, 0]], "relaxed_in": "r²SCAN", "starting_structure": "a guess, made by putting other elements into a structure that a learned potential had relaxed, and scaling its cell"}, "ground_state": {"method": "r²SCAN", "program": "dft", "energy_above_hull_meV_per_atom": 223, "magnetic_order": "antiferromagnetic"}, "notes_on_the_results": {"notes": ["With 2% less and more volume (steps of 0.02 in ln V), and the shape and atoms relaxed, in the same magnetic order, the pressure changes by +2.18 and −1.95 GPa, which is a bulk modulus of 103 GPa. Each 1% of volume changes a by 0.32% and c by 0.35%.", "The integral of the spin density's size, which is 0.92 μB per atom, changes by −1.57% when squeezed and by +1.55% when stretched, so d ln m/d ln V is 0.78."]}, "run_times": {"this_property": ["r²SCAN relaxation in a fixed cell, 5 runs (12 atoms, 500 k-points, spin-polarised): from 20 s (1 step) to 41 s (3 steps) on 16 vCPUs (Intel Xeon), summing to 2.6 min."]}}